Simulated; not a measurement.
{"formula": "Hf4InN", "space_group": "P2/m", "property": "optical response and colour of a metal", "method": {"name": "r²SCAN", "program": "dft", "known_error": "In our tests on 21 metals, its reflectance near 633 nm missed the measured one by 4 percentage points in the median, but by 19 to 28 in copper, TiN and AuAl₂, and in an earlier test by 38 in VN."}, "notes": ["The spectrum is that of independent particles, without local fields or spin–orbit coupling. The free electrons' damping isn't calculated, but taken as 0.1 eV. The transitions between bands are smeared by 0.1 eV, and their lifetimes, which would smooth peaks and dips, are left out.", "A reflectance is a flat surface's at normal incidence, and the colour is that of its mirror reflection in daylight. They and ε are means over polarisations. The film is free-standing and has that mean ε, and the sunlight is AM1.5G. The sphere is far smaller than the wavelength, and a value for a range is a mean over photon energy.", "The lowest plasmon is taken as the first energy at which ε₁ rises through zero with an ε₂ under 2, or under 5 if that zero is sharp. The strongest peak of energy loss can lie far higher. Over 8 eV ε₁ often grazes zero, so the plasmon can be many eV wide, and another zero could have counted. Its energy hasn't been tested against measurement."], "values": {"unscreened_plasma_energy_of_free_electrons_eV": 2.24, "least_unscreened_plasma_energy_over_polarisations_eV": 1.77, "polarisation_of_plasmon_and_onset": "in the direction in which the crystal conducts best", "lowest_plasmon_eV": 16.43, "interband_onset_eV": null, "reflectance_percent": {"450 nm": 47, "550 nm": 51, "633 nm": 53, "650 nm": 53}, "permittivity_at_633_nm": {"ε1": 1.4, "ε2": 20}, "interband_ε2": {"0.5 eV": 54, "0.75 eV": 44, "1 eV": 34, "1.25 eV": 31, "1.5 eV": 25, "2 eV": 20, "3 eV": 13, "5 eV": 8.0}, "colour_CIELAB": {"L*": 77, "a*": 1, "b*": 4, "C*": 4}, "sunlight_absorbed_by_an_opaque_piece_percent": 45, "daylight_through_a_10_nm_film_percent": 25, "width_of_hyperbolic_range_eV": 0.0, "absorption_of_a_small_sphere_in_water_um2_per_um3": {"400 to 700 nm": 15, "700 to 1350 nm": 5.1}, "mean_interband_ε2_from_800_to_2500_nm": 36}, "structure": {"cell": {"a": 5.418, "b": 3.227, "c": 13.006, "beta": 98.61}, "sites": [["Hf", "1a", 0, 0, 0], ["Hf", "1e", 0.5, 0.5, 0], ["Hf", "2m", 0.1375, 0, 0.3981], ["Hf", "2m", 0.4442, 0, 0.2105], ["Hf", "2n", 0.0678, 0.5, 0.8041], ["In", "2n", 0.349, 0.5, 0.5997], ["N", "2m", 0.2896, 0, 0.8997]], "relaxed_in": "r²SCAN", "starting_structure": "a calculated one from the Alexandria database"}, "ground_state": {"method": "r²SCAN", "program": "dft", "energy_above_hull_meV_per_atom": 70, "magnetic_order": "none"}, "notes_on_the_results": {"notes": ["The free electrons' plasma energy is 2.24 eV (2.9 along b, 1.9 nearly perpendicular to the ab plane and 1.8 at 9° from a). The plasmon is given for light polarised in the direction in which the crystal conducts best. That polarisation's ε₁ first rises through zero at 1.46 eV, but with an ε₂ of 23 that is too damped to count as a plasmon. The lowest zero that is sharp, or has little loss, is the plasmon at 16.43 eV.", "For light polarised in the direction in which the crystal conducts best, the ε₂ of the transitions between bands is already over 1 at 0.3 eV, the lowest energy that is looked at, so no onset is given. A clear window, in which it stays under 1 just above the plasmon, is looked for only where the plasmon lies under 5 eV.", "At 633 nm, by axis, ε is −1.9 + 23i nearly perpendicular to the ab plane, 2.5 + 18i at 6° from a and 3.4 + 20i along b. Depending on the polarisation, the reflectance runs from 50 to 57%, a contrast of 8 points by the unrounded values.", "The absorption of a small sphere of it in water has no strong, clear peak between 0.5 and 5 eV, but rises to 57 μm² per μm³ by 5 eV. The sphere's plasmon needs ε₁ near −3.5 and a small ε₂.", "From 1.88 eV to 4.69 eV, ε₁ is negative for one polarisation and positive for another, and that is the widest of several such stretches. But to count as hyperbolic it has to be larger in size than ε₂ in both, and no such range is 0.05 eV wide. Within that stretch it comes nearest at 2.04 eV, where ε is −3.2 + 20i nearly perpendicular to the ab plane and 2.7 + 18i at 5° from a."]}, "run_times": {"this_property": ["r²SCAN single point with independent-particle optics (12 atoms, 294 k-points, 147-point k-mesh for the optics, 230 bands, k·p interpolation between the k-points): 69 s on 16 vCPUs (AMD EPYC)."]}}